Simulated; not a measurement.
{"formula": "SrVO3Cl", "space_group": "Pnma", "property": "lattice thermal conductivity", "of": {"temperature_K": 600}, "method": {"name": "the phonons' Boltzmann equation with three-phonon, four-phonon and isotope scattering, and wave-like tunnelling between branches, on forces from r²SCAN", "program": "The DFT code, phono3py 4.13 and FourPhonon 1.3, with our own scripts for the force constants", "known_error": "In our test of r²SCAN near 300 K on 7 crystals with such strongly damped phonons, it was typically a factor of 1.4 from the measured value, and mostly too low."}, "notes": ["The crystal is taken as perfectly ordered, and any mixing of its elements on one kind of site, as in a solid solution, would usually lower the conductivity, and greatly if their masses differ widely.", "The conductivity is a mean over directions, for the perfect lattice as it is at 0 K, whether or not that survives to this temperature.", "The force constants were fitted to the forces in 58 randomly displaced supercells, with Born charges found by perturbation theory with r²SCAN.", "The strongest bonds set the cubic forces' share, which says little of a loosely held atom.", "The carriers' medians are weighted by the heat that each mode carries, and that of the free path needn't be the product of the other two. These medians follow whichever modes still carry the heat, so more scattering can raise them.", "The carriers' speed along a direction is only its part that way, and the figures that name no direction are of the mean.", "Branches are counted from the lowest at each wavevector.", "The phonons' mesh has 245 wavevectors, and a listed mode's share of the heat is that of all its equivalent wavevectors together. The modes nearest Γ also stand for the longer waves that the mesh misses, so their shares, and those of the lowest frequencies, depend on the mesh. The four-phonon rates are sampled at random, so the lifetime and share of a mode that is scattered mostly that way can be far off.", "Tunnelling between branches is in the conductivity, and is left out of the shares of the heat and of the medians.", "An element's sites are numbered in the order in which the structure lists them.", "Wavevectors q are in the reciprocal axes of the conventional cell.", "The remaining notes are on the crystal's structure and ground state.", "In our tests on thirteen oxides of pentavalent V, the gap in r²SCAN was from 13% narrower than the measured one to 30% wider, and more often wider."], "caution": "Some of these results are doubtful; see the notes after them.", "values": {"conductivity_W_per_m_K": 1.5, "conductivity_by_axis_W_per_m_K": {"a": 0.85, "b": 2.8, "c": 0.92}, "isotopically_pure_conductivity_W_per_m_K": 1.5, "conductivity_in_100_nm_grains_W_per_m_K": 1.5, "conductivity_by_axis_within_one_100_nm_grain_W_per_m_K": {"a": 0.81, "b": 2.7, "c": 0.86}, "frequency_below_which_heat_is_carried_in_100_nm_grains_cm-1": {"50%": 157, "90%": 561}, "percent_of_heat_by_the_lowest_three_branches_in_100_nm_grains": 30, "lattice_thermal_diffusivity_mm2_per_s": 0.61, "isochoric_heat_capacity_MJ_per_m3_K": 2.49, "heat_carriers": {"median_free_path_nm": 1.4, "median_speed_km_per_s": 2.9, "median_lifetime_ps": 0.55, "percent_of_heat_capacity_that_carries_half_the_heat": 5.4}, "heat_carriers_along_the_best_direction": {"median_speed_km_per_s": 3.4, "median_lifetime_ps": 0.28, "percent_of_heat_capacity_that_carries_half_the_heat": 4.7}, "heat_carriers_along_the_worst_direction": {"median_speed_km_per_s": 1.9, "median_lifetime_ps": 1.7, "percent_of_heat_capacity_that_carries_half_the_heat": 0.45}, "frequency_below_which_heat_is_carried_cm-1": {"50%": 141, "90%": 560}, "percent_of_heat_by_frequency_cm-1": {"0 to 100": 45, "100 to 200": 11, "200 to 300": 13, "300 to 400": 11, "400 to 500": 6, "500 to 600": 6, "600 to 700": 6, "over 700": 2}, "percent_of_heat_by_branch": {"1": 11, "2": 12, "3": 9, "4": 4, "5": 3, "6": 1, "7 to 72": 59}, "modes_that_carry_the_most_heat": [{"branch": 3, "at": "q = (0, 0, 1/7)", "equivalent_wavevectors": 2, "frequency_cm-1": 35, "speed_km_per_s": 5.0, "lifetime_ps": 5.2, "percent_of_heat": 1.9}, {"branch": 2, "at": "q = (0, 0, 1/7)", "equivalent_wavevectors": 2, "frequency_cm-1": 18, "speed_km_per_s": 2.5, "lifetime_ps": 15, "percent_of_heat": 1.5}, {"branch": 3, "at": "q = (1/5, 0, 0)", "equivalent_wavevectors": 2, "frequency_cm-1": 34, "speed_km_per_s": 5.0, "lifetime_ps": 4.0, "percent_of_heat": 1.4}, {"branch": 2, "at": "q = (1/5, 1/7, 0)", "equivalent_wavevectors": 4, "frequency_cm-1": 35, "speed_km_per_s": 3.8, "lifetime_ps": 3.0, "percent_of_heat": 1.4}, {"branch": 4, "at": "q = (1/5, 0, 1/7)", "equivalent_wavevectors": 4, "frequency_cm-1": 45, "speed_km_per_s": 4.6, "lifetime_ps": 2.5, "percent_of_heat": 1.4}, {"branch": 2, "at": "q = (0, 1/7, 1/7)", "equivalent_wavevectors": 4, "frequency_cm-1": 36, "speed_km_per_s": 3.2, "lifetime_ps": 3.8, "percent_of_heat": 1.2}, {"branch": 2, "at": "q = (1/5, 0, 1/7)", "equivalent_wavevectors": 4, "frequency_cm-1": 29, "speed_km_per_s": 3.0, "lifetime_ps": 5.1, "percent_of_heat": 1.2}, {"branch": 2, "at": "q = (1/5, 1/7, 1/7)", "equivalent_wavevectors": 8, "frequency_cm-1": 42, "speed_km_per_s": 3.0, "lifetime_ps": 2.4, "percent_of_heat": 1.1}], "heat_capacity_weighted_anharmonic_linewidth_percent_of_frequency": 7.4, "cubic_forces_at_classical_thermal_displacements_percent_of_harmonic": 21, "four_phonon_percent_of_heat_carrying_phonons_scattering": 18, "tunnelling_percent_of_conductivity": 34}, "structure": {"cell": {"a": 10.11, "b": 5.254, "c": 6.965}, "sites": [["Sr", "4c", 0.1921, 0.25, 0.0967], ["V", "4c", 0.0416, 0.25, 0.5544], ["O", "4c", 0.1409, 0.25, 0.7346], ["O", "8d", 0.0996, 0.5075, 0.4047], ["Cl", "4c", 0.393, 0.25, 0.4321]], "relaxed_in": "r²SCAN", "starting_structure": "a calculated one from the Materials Project"}, "ground_state": {"method": "r²SCAN", "program": "dft", "energy_above_hull_meV_per_atom": 0, "magnetic_order": "none"}, "notes_on_the_results": {"notes": ["The conductivity would be 18% higher without four-phonon scattering, and 1% lower in the relaxation-time approximation.", "Our own correction for the longest sound waves, which phono3py's mesh samples poorly, gives 5% of the conductivity.", "The grains' walls are taken to scatter every phonon. The conductivity in grains includes 0.52 W/(m K) of tunnelling, which was calculated again with the walls' scattering added to the modes' widths. The values by axis within one grain include tunnelling.", "Tunnelling isn't calculated again for the mean values without four-phonon scattering and with one isotope of each element, but is held at 0.52 W/(m K).", "By the fitted force constants, the lowest optical mode at Γ is 40 cm⁻¹, moving the atoms mostly along b, with 46% of its kinetic energy on Sr, 19% on O (12% on O1), 19% on Cl and 16% on V; and the lowest mode of the waves that double the cell, at q = (1/2, 0, 0), is 29 cm⁻¹, moving the atoms mostly along b, with 44% of its kinetic energy on Sr, 20% on V, 20% on O (11% on O2) and 17% on Cl. Under 40 cm⁻¹ the fit can be off by tens of cm⁻¹, and can hide a weak instability. A mode can be low because its atoms are heavy, so these shares needn't show which atom is held most loosely.", "At 600 K its phonons are strongly damped. Heat then also shifts their frequencies, which is left out, and can change the value by a third or more.", "A separate calculation of its harmonic spectrum, by frozen waves, found no imaginary mode at its own wavevectors."]}, "run_times": {"this_property": ["Drawing of randomly displaced supercells: 2 s on 4 vCPUs (Intel Xeon).", "r²SCAN single point, 58 runs: from 8 s (120 atoms, 1 k-point) to 35 s (120 atoms, 6 k-points) on 16 vCPUs (AMD EPYC), summing to 15 min.", "r²SCAN single point, 4 runs (72 atoms, 3 k-points): 21 to 24 s each on 4 vCPUs (AMD EPYC), summing to 90 s.", "r²SCAN DFPT permittivity and Born charges with their ground state (24 atoms, 54 k-points, further k-points of its own for the field's response): 24 s on 16 vCPUs (AMD EPYC).", "phono3py and FourPhonon, phonon Boltzmann transport with three-phonon scattering and randomly sampled four-phonon processes, after a fit of force constants to given forces (24 atoms, 245 three-phonon q-points): 8.7 min on 16 vCPUs (Intel Xeon).", "Together these used 6.5 vCPU-hours."]}}